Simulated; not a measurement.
{"formula": "Sr7H12Cl2", "space_group": "P-6", "property": "band gap", "method": {"name": "HSE06, without phonons or spin–orbit coupling, but for the values that name the coupling", "program": "dft", "known_error": "In our tests on ten ionic halides to which it gave 4 to 6 eV, HSE06 was 1.1 to 2.6 eV narrower than the measured band gap."}, "values": {"band_gap_eV": 4.96, "gap_type": "indirect", "valence_top_at": "Γ", "conduction_bottom_at": "H", "least_direct_gap_eV": 5.02, "least_direct_gap_at": "Γ", "band_gap_with_spin_orbit_eV": 4.94}, "structure": {"cell": {"a": 9.962, "c": 3.933}, "sites": [["Sr", "1a", 0, 0, 0], ["Sr", "3j", 0.4123, 0.1077, 0], ["Sr", "3k", 0.1172, 0.7174, 0.5], ["H", "3j", 0.1188, 0.2766, 0], ["H", "3j", 0.4248, 0.3652, 0], ["H", "3k", 0.0489, 0.4396, 0.5], ["H", "3k", 0.2161, 0.113, 0.5], ["Cl", "1c", "1/3", "2/3", 0], ["Cl", "1f", "2/3", "1/3", 0.5]], "relaxed_in": "r²SCAN", "starting_structure": "a calculated one from the Materials Project"}, "ground_state": {"method": "r²SCAN", "program": "dft", "energy_above_hull_meV_per_atom": 0, "band_gap_eV": 4.42, "magnetic_order": "none"}, "notes_on_the_results": {"notes": ["The gap with spin–orbit coupling is HSE06's, less the 0.02 eV that the coupling takes from the gap in r²SCAN on this structure."]}, "run_times": {"this_property": ["HSE06 single point with band energies (21 atoms, 20 k-points, bands at 6 k-points): 17 s on 16 vCPUs (AMD EPYC).", "r²SCAN+SOC single point with band energies (21 atoms, 54 k-points, with a search for the band edges over many further k-points): 36 s on 16 vCPUs (AMD EPYC).", "Together these used 14 vCPU-minutes.", "Of these, the runs added for a study of the band edges with spin–orbit coupling (methods run: r²SCAN+SOC) used 9.6 vCPU-minutes.", "A calculation may also rest on runs that weren't added for it."]}}